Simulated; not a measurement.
{"formula": "Sr2MnGaS5", "space_group": "P1", "property": "a calculation that gave no result", "of": {"calculation": "the electrons' response", "settings": {"functional": "hse06"}}, "method": {"name": "the electrons' response in HSE06, for the crystal as relaxed in r²SCAN", "program": "dft"}, "notes": ["The remaining notes are on the crystal's structure and ground state.", "r²SCAN can choose the wrong magnetic order, or give one to a crystal that really has none."], "caution": "The crystal's structure or ground state is in some doubt; see the notes after the results.", "structure": {"cell": {"a": 7.772, "b": 8.693, "c": 12.794, "alpha": 86.47, "beta": 74.02, "gamma": 77.09}, "sites": [["Sr", "1a", 0, 0, 0], ["Sr", "1a", 0.0524, 0.4945, 0.1356], ["Sr", "1a", 0.1853, 0.9628, 0.6355], ["Sr", "1a", 0.3855, 0.457, 0.5001], ["Sr", "1a", 0.4998, 0.0001, 0.0002], ["Sr", "1a", 0.5525, 0.4939, 0.1354], ["Sr", "1a", 0.6851, 0.963, 0.6355], ["Sr", "1a", 0.8857, 0.4571, 0.5], ["Mn", "1a", 0.2766, 0.3098, 0.7862], ["Mn", "1a", 0.3173, 0.1473, 0.2862], ["Mn", "1a", 0.7773, 0.3098, 0.7847], ["Mn", "1a", 0.818, 0.1473, 0.2846], ["Ga", "1a", 0.0793, 0.8579, 0.3828], ["Ga", "1a", 0.3944, 0.5993, 0.8828], ["Ga", "1a", 0.5797, 0.8578, 0.3828], ["Ga", "1a", 0.894, 0.5992, 0.8828], ["S", "1a", 0.0489, 0.7228, 0.5369], ["S", "1a", 0.1014, 0.3091, 0.6606], ["S", "1a", 0.1416, 0.148, 0.1606], ["S", "1a", 0.1913, 0.6098, 0.7763], ["S", "1a", 0.2332, 0.4205, 0.3119], ["S", "1a", 0.2962, 0.7345, 0.0369], ["S", "1a", 0.329, 0.0366, 0.8119], ["S", "1a", 0.3818, 0.8474, 0.2763], ["S", "1a", 0.3891, 0.3469, 0.9393], ["S", "1a", 0.4482, 0.1102, 0.4393], ["S", "1a", 0.5491, 0.7225, 0.5368], ["S", "1a", 0.6012, 0.3096, 0.6614], ["S", "1a", 0.6418, 0.1474, 0.1614], ["S", "1a", 0.6913, 0.6104, 0.776], ["S", "1a", 0.7331, 0.4203, 0.3117], ["S", "1a", 0.796, 0.7344, 0.0369], ["S", "1a", 0.829, 0.0368, 0.8117], ["S", "1a", 0.8822, 0.8466, 0.2761], ["S", "1a", 0.8885, 0.3465, 0.9387], ["S", "1a", 0.9474, 0.1106, 0.4387]], "relaxed_in": "r²SCAN", "starting_structure": "a calculated one from the Alexandria database"}, "ground_state": {"method": "r²SCAN", "program": "dft", "energy_above_hull_meV_per_atom": 53, "magnetic_order": "antiferromagnetic"}, "notes_on_the_results": {"notes": ["This cell's response would need more memory than we allow.", "The remaining notes are on the crystal's structure and ground state.", "The crystal's structure is within 0.1 Å of space group Cc.", "The crystal's relaxation began in space group Cmc2_1 with 18 atoms in the primitive cell, and didn't keep that symmetry.", "Against the structure on which the magnetic orders were first compared, the lowest one's relaxation strains the crystal by up to 2.1% and shifts atoms by up to 0.35 Å.", "Without a U, the gap in r²SCAN of a compound with moments on an open d shell can be several times too narrow."]}, "run_times": {"this_calculation": ["HSE06 single point (72 atoms, 8 k-points, spin-polarised): 27 min on 16 vCPUs (Intel Xeon).", "HSE06 DFPT permittivity and Born charges with their ground state, out of memory (72 atoms, 8 k-points, spin-polarised): 2.6 h on 32 vCPUs (Intel Xeon).", "Together these used 90 vCPU-hours."]}}